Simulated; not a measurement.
{"formula": "Cs2Mn3S4", "space_group": "Ibam", "property": "infrared spectrum", "method": {"name": "r²SCAN+rVV10, from the harmonic vibrations at Γ and the Born charges, with those charges from Berry phases, and with the electronic permittivity in HSE06", "program": "dft", "known_error": "In our tests of r²SCAN on 200 measured infrared and Raman lines of 41 crystals, half of the frequencies were within 1.6% and nine in ten within 7%, soft ones worst, but no intensity was compared with a measurement; none of those tests was on a magnet."}, "notes": ["In our tests HSE06's electronic permittivity was 5% below the measured one in MnO, and 7 to 25% below PBEsol+U's in four oxides.", "By symmetry, the optical modes are 6Ag + 8B1g + 6B2g + 7B3g, seen in Raman spectra alone; 6B1u + 6B2u + 7B3u, seen in infrared spectra alone; and 5Au, seen in neither.", "Only a few kinds of bond are examined in naming a mode's motion, so it may also stretch others.", "The lines are at their harmonic, transverse frequencies. Stability away from Γ wasn't calculated. Intensities are areas, averaged over directions and for a mole of the formula as it's written. A relative one has the largest as 100, and is null where symmetry forbids the line. Brackets give the direction of the field that is absorbed. Only the main shares of the kinetic energy are given.", "The remaining notes are on the crystal's structure and ground state.", "Without a U, the gap in r²SCAN+rVV10 of a compound with moments on an open d shell can be several times too narrow.", "r²SCAN+rVV10 can choose the wrong magnetic order, or give one to a crystal that really has none."], "caution": "Some of these results are doubtful; see the notes after them.", "structure": {"cell": {"a": 5.802, "b": 11.371, "c": 14.058}, "sites": [["Cs", "8j", 0.2331, 0.3797, 0], ["Mn", "4a", 0, 0, 0.25], ["Mn", "8g", 0, 0.262, 0.25], ["S", "16k", 0.2263, 0.1329, 0.1543]], "relaxed_in": "r²SCAN+rVV10", "starting_structure": "a measured one from the Crystallography Open Database"}, "values": {"infrared_active_lines": 19, "strongest_line_cm-1": 286, "its_intensity_km_per_mol": 548, "total_intensity_km_per_mol": 1715, "highest_polar_longitudinal_frequency_cm-1": 337, "lines": [{"frequency_cm-1": 54, "symmetry": "B3u (∥ a)", "relative_intensity": 0, "raman_active": false, "kinetic_energy": "Cs 74%, Mn 17%"}, {"frequency_cm-1": 56, "symmetry": "B2g", "relative_intensity": null, "raman_active": true, "kinetic_energy": "Cs 88%"}, {"frequency_cm-1": 57, "symmetry": "B2u (∥ b)", "relative_intensity": 0, "raman_active": false, "kinetic_energy": "Cs 99%"}, {"frequency_cm-1": 57, "symmetry": "B3g", "relative_intensity": null, "raman_active": true, "kinetic_energy": "Cs 95%"}, {"frequency_cm-1": 57, "symmetry": "Au", "relative_intensity": null, "raman_active": false, "kinetic_energy": "Cs 87%"}, {"frequency_cm-1": 58, "symmetry": "B1g", "relative_intensity": null, "raman_active": true, "kinetic_energy": "Cs 79%"}, {"frequency_cm-1": 62, "symmetry": "Ag", "relative_intensity": null, "raman_active": true, "kinetic_energy": "Cs 99%"}, {"frequency_cm-1": 67, "symmetry": "B3u (∥ a)", "relative_intensity": 5, "raman_active": false, "kinetic_energy": "Cs 53%, Mn 29%, S 18%"}, {"frequency_cm-1": 73, "symmetry": "B2u (∥ b)", "relative_intensity": 5, "raman_active": false, "kinetic_energy": "Cs 53%, Mn 31%, S 16%"}, {"frequency_cm-1": 73, "symmetry": "B1g", "relative_intensity": null, "raman_active": true, "kinetic_energy": "Cs 98%"}, {"frequency_cm-1": 74, "symmetry": "Ag", "relative_intensity": null, "raman_active": true, "kinetic_energy": "Cs 98%"}, {"frequency_cm-1": 77, "symmetry": "B1u (∥ c)", "relative_intensity": 0, "raman_active": false, "kinetic_energy": "Mn 56%, S 44%"}, {"frequency_cm-1": 92, "symmetry": "B3u (∥ a)", "relative_intensity": 0, "raman_active": false, "kinetic_energy": "Mn 45%, S 30%, Cs 25%"}, {"frequency_cm-1": 96, "symmetry": "B1u (∥ c)", "relative_intensity": 17, "raman_active": false, "kinetic_energy": "Cs 52%, Mn 25%, S 22%"}, {"frequency_cm-1": 96, "symmetry": "B1g", "relative_intensity": null, "raman_active": true, "kinetic_energy": "Mn 39%, S 39%, Cs 23%"}, {"frequency_cm-1": 98, "symmetry": "B3g", "relative_intensity": null, "raman_active": true, "kinetic_energy": "Mn 69%, S 26%"}, {"frequency_cm-1": 106, "symmetry": "B2g", "relative_intensity": null, "raman_active": true, "kinetic_energy": "Mn 48%, S 41%"}, {"frequency_cm-1": 107, "symmetry": "Au", "relative_intensity": null, "raman_active": false, "kinetic_energy": "Mn 57%, S 31%"}, {"frequency_cm-1": 114, "symmetry": "B1g", "relative_intensity": null, "raman_active": true, "kinetic_energy": "Mn 67%, S 33%"}, {"frequency_cm-1": 117, "symmetry": "B3g", "relative_intensity": null, "raman_active": true, "kinetic_energy": "Mn 55%, S 45%"}, {"frequency_cm-1": 117, "symmetry": "B1u (∥ c)", "relative_intensity": 0, "raman_active": false, "kinetic_energy": "Mn 70%, S 30%"}, {"frequency_cm-1": 124, "symmetry": "Ag", "relative_intensity": null, "raman_active": true, "kinetic_energy": "Mn 64%, S 34%"}, {"frequency_cm-1": 129, "symmetry": "B3u (∥ a)", "relative_intensity": 1, "raman_active": false, "kinetic_energy": "Mn 69%, S 30%"}, {"frequency_cm-1": 146, "symmetry": "B2g", "relative_intensity": null, "raman_active": true, "kinetic_energy": "Mn 66%, S 32%"}, {"frequency_cm-1": 154, "symmetry": "B2u (∥ b)", "relative_intensity": 0, "raman_active": false, "kinetic_energy": "S 52%, Mn 48%"}, {"frequency_cm-1": 171, "symmetry": "B3g", "relative_intensity": null, "raman_active": true, "kinetic_energy": "Mn 57%, S 43%"}, {"frequency_cm-1": 177, "symmetry": "B1g", "relative_intensity": null, "raman_active": true, "kinetic_energy": "Mn 68%, S 32%"}, {"frequency_cm-1": 203, "symmetry": "Au", "relative_intensity": null, "raman_active": false, "kinetic_energy": "S 100%"}, {"frequency_cm-1": 215, "symmetry": "B2u (∥ b)", "relative_intensity": 16, "raman_active": false, "kinetic_energy": "S 69%, Mn 31%"}, {"frequency_cm-1": 222, "symmetry": "B3g", "relative_intensity": null, "raman_active": true, "kinetic_energy": "S 53%, Mn 47%", "motion": "stretches Mn–S"}, {"frequency_cm-1": 222, "symmetry": "B1g", "relative_intensity": null, "raman_active": true, "kinetic_energy": "Mn 52%, S 48%", "motion": "stretches Mn–S"}, {"frequency_cm-1": 225, "symmetry": "Ag", "relative_intensity": null, "raman_active": true, "kinetic_energy": "S 71%, Mn 29%"}, {"frequency_cm-1": 226, "symmetry": "B2g", "relative_intensity": null, "raman_active": true, "kinetic_energy": "S 55%, Mn 45%", "motion": "stretches Mn–S"}, {"frequency_cm-1": 237, "symmetry": "B3u (∥ a)", "relative_intensity": 16, "raman_active": false, "kinetic_energy": "S 60%, Mn 40%", "motion": "stretches Mn–S"}, {"frequency_cm-1": 238, "symmetry": "B1u (∥ c)", "relative_intensity": 1, "raman_active": false, "kinetic_energy": "S 51%, Mn 49%", "motion": "stretches Mn–S"}, {"frequency_cm-1": 280, "symmetry": "B3g", "relative_intensity": null, "raman_active": true, "kinetic_energy": "S 73%, Mn 27%", "motion": "stretches Mn–S"}, {"frequency_cm-1": 284, "symmetry": "Ag", "relative_intensity": null, "raman_active": true, "kinetic_energy": "S 94%", "motion": "stretches Mn–S"}, {"frequency_cm-1": 285, "symmetry": "B3u (∥ a)", "relative_intensity": 96, "raman_active": false, "kinetic_energy": "S 68%, Mn 32%", "motion": "stretches Mn–S"}, {"frequency_cm-1": 285, "symmetry": "Au", "relative_intensity": null, "raman_active": false, "kinetic_energy": "S 98%", "motion": "stretches Mn–S"}, {"frequency_cm-1": 285, "symmetry": "B2g", "relative_intensity": null, "raman_active": true, "kinetic_energy": "S 96%", "motion": "stretches Mn–S"}, {"frequency_cm-1": 286, "symmetry": "B1g", "relative_intensity": null, "raman_active": true, "kinetic_energy": "S 72%, Mn 28%", "motion": "stretches Mn–S"}, {"frequency_cm-1": 286, "symmetry": "B1u (∥ c)", "relative_intensity": 1, "raman_active": false, "kinetic_energy": "S 71%, Mn 29%", "motion": "stretches Mn–S"}, {"frequency_cm-1": 286, "symmetry": "B2u (∥ b)", "relative_intensity": 100, "raman_active": false, "kinetic_energy": "S 70%, Mn 30%", "motion": "stretches Mn–S"}, {"frequency_cm-1": 291, "symmetry": "Ag", "relative_intensity": null, "raman_active": true, "kinetic_energy": "S 100%", "motion": "stretches Mn–S"}, {"frequency_cm-1": 307, "symmetry": "B2g", "relative_intensity": null, "raman_active": true, "kinetic_energy": "S 68%, Mn 31%", "motion": "stretches Mn–S"}, {"frequency_cm-1": 308, "symmetry": "B3g", "relative_intensity": null, "raman_active": true, "kinetic_energy": "S 59%, Mn 41%", "motion": "stretches Mn–S"}, {"frequency_cm-1": 308, "symmetry": "B2u (∥ b)", "relative_intensity": 0, "raman_active": false, "kinetic_energy": "S 69%, Mn 31%", "motion": "stretches Mn–S"}, {"frequency_cm-1": 308, "symmetry": "B3u (∥ a)", "relative_intensity": 4, "raman_active": false, "kinetic_energy": "S 61%, Mn 39%", "motion": "stretches Mn–S"}, {"frequency_cm-1": 311, "symmetry": "Au", "relative_intensity": null, "raman_active": false, "kinetic_energy": "S 67%, Mn 33%", "motion": "stretches Mn–S"}, {"frequency_cm-1": 313, "symmetry": "B1u (∥ c)", "relative_intensity": 48, "raman_active": false, "kinetic_energy": "S 59%, Mn 41%", "motion": "stretches Mn–S"}, {"frequency_cm-1": 324, "symmetry": "B1g", "relative_intensity": null, "raman_active": true, "kinetic_energy": "S 65%, Mn 35%", "motion": "stretches Mn–S"}]}, "ground_state": {"method": "r²SCAN+rVV10", "program": "dft", "energy_above_hull_meV_per_atom": 0, "magnetic_order": "antiferromagnetic"}, "notes_on_the_results": {"notes": ["The second strongest line, at 285 cm⁻¹, is 96% as strong as the strongest, so a small error could make them change places.", "The Born charges, as means over directions and each element's atoms, are 1.42 for Cs, 1.45 for Mn and −1.79 for S. A line's dipole needn't follow from the mean Born charges, since their principal values run from 1.18 to 1.75 for Cs, from 0.83 to 2.42 for Mn and from −2.30 to −1.25 for S.", "The remaining notes are on the crystal's structure and ground state.", "Only estimates put some other structures of this formula higher, so one may still be lower. They rest partly on a stored DFT result in the DFT code's r²SCAN, shifted by a fit to the scale of the DFT code's r²SCAN+rVV10, and partly on a structure that a learned potential relaxed, and DFT didn't."]}, "run_times": {"this_property": ["r²SCAN+rVV10 finite-difference Γ-point phonons with their ground state (18 atoms, 45 k-points, spin-polarised): 8.7 min on 16 vCPUs (AMD EPYC).", "r²SCAN+rVV10 single point with Berry-phase polarisation, 16 runs (18 atoms, 5×5×5 k-mesh, spin-polarised): 29 to 97 s each on 16 vCPUs (AMD EPYC), summing to 17 min.", "HSE06 single point (18 atoms, 12 k-points, spin-polarised): 52 s on 16 vCPUs (AMD EPYC).", "HSE06 DFPT permittivity and Born charges with their ground state (18 atoms, 12 k-points, further k-points of its own for the field's response, spin-polarised): 4.4 min on 32 vCPUs (AMD EPYC).", "Together these used 9.5 vCPU-hours."]}}